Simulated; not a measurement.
{"formula": "C3H12GaP", "space_group": "P2_1/m", "property": "band gap", "method": {"name": "HSE06, without phonons or spin–orbit coupling, but for the values that name the coupling", "program": "dft", "known_error": "In our tests on crystals of molecules or rare-gas atoms, HSE06's gap was 2 to 4.6 eV narrower than our G₀W₀'s and 3.8 narrower than one measured band gap, though 0.3 above one edge of absorption."}, "notes": ["HSE06's band edges were sought on its k-mesh, at points where the ground state's bands lie at or near their edges, and where its own levels pointed to a narrower gap. So a place that symmetry doesn't fix is usually taken from those bands, and is only rough.", "Coordinates of k are in the reciprocal axes of the conventional cell."], "structure": {"cell": {"a": 5.785, "b": 9.009, "c": 7.02, "beta": 114.9}, "sites": [["Ga", "2e", 0.1101, 0.25, 0.1253], ["C", "2e", 0.7932, 0.25, 0.5783], ["C", "4f", 0.2699, 0.0911, 0.7371], ["P", "2e", 0.1123, 0.25, 0.7868], ["H", "2e", 0.7974, 0.25, 0.4242], ["H", "2e", 0.8185, 0.25, 0.0769], ["H", "4f", 0.1853, -0.0109, 0.7625], ["H", "4f", 0.2493, 0.103, 0.2327], ["H", "4f", 0.2529, 0.0941, 0.576], ["H", "4f", 0.3083, 0.6516, 0.4075], ["H", "4f", 0.4712, 0.0932, 0.8458]], "relaxed_in": "r²SCAN+rVV10", "starting_structure": "a measured one from the Crystallography Open Database"}, "values": {"band_gap_eV": 6.12, "gap_type": "indirect", "valence_top_at": "near k = (0.07, 0, −0.04)", "conduction_bottom_at": "zone-boundary point k = (0, 0, 0.5)", "least_direct_gap_eV": 6.28, "least_direct_gap_at": "zone-boundary point k = (0, 0, 0.5)", "band_gap_with_spin_orbit_eV": 6.12}, "ground_state": {"method": "r²SCAN+rVV10", "program": "dft", "energy_above_hull_meV_per_atom": 144, "band_gap_eV": 5.28, "magnetic_order": "none"}, "notes_on_the_results": {"notes": ["Spin–orbit coupling doesn't change the gap in r²SCAN on this structure, and so is taken not to change HSE06's.", "The remaining notes are on the crystal's structure and ground state.", "Its volume ends 5% smaller than in the measured structure from which it began. The calculation leaves out thermal and zero-point expansion."]}, "run_times": {"this_property": ["HSE06 single point with band energies (34 atoms, 18 k-points, bands at 7 k-points): 13 s on 16 vCPUs (AMD EPYC).", "r²SCAN single point (34 atoms, 32 k-points): 12 s on 4 vCPUs (AMD EPYC).", "r²SCAN single point (34 atoms, 108 k-points): 9 s on 16 vCPUs (AMD EPYC).", "r²SCAN single point with band energies, 3 runs (34 atoms, 32 k-points): from 6 s (bands at 21 k-points) to 11 s (bands at 86 k-points) on 16 vCPUs (AMD EPYC), summing to 23 s.", "r²SCAN+SOC single point with band energies (34 atoms, 32 k-points, with a search for the band edges over many further k-points): 13 s on 16 vCPUs (AMD EPYC).", "Together these used 16 vCPU-minutes.", "Of these, the runs added for a study of the band edges with spin–orbit coupling (methods run: r²SCAN, r²SCAN+SOC) used 13 vCPU-minutes.", "A calculation may also rest on runs that weren't added for it."]}}